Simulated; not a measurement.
{"formula": "LiNbO3", "space_group": "Pnma", "property": "band gap", "method": {"name": "HSE06, without phonons or spin–orbit coupling, but for the values that name the coupling", "program": "dft", "known_error": "In our tests on 25 oxides of early transition metals to which it gave 2 to 4 eV, HSE06 missed the measured gap, mostly an edge of absorption, by 0.4 eV on average, and was usually too wide."}, "notes": ["HSE06's band edges were sought on its k-mesh, at points where the ground state's bands lie at or near their edges, and where its own levels pointed to a narrower gap. So a place that symmetry doesn't fix is usually taken from those bands, and is only rough.", "Coordinates of k are in the reciprocal axes of the conventional cell."], "structure": {"cell": {"a": 5.411, "b": 7.534, "c": 5.174}, "sites": [["Li", "4c", 0.0055, 0.25, 0.4994], ["Nb", "4a", 0, 0, 0], ["O", "4c", 0.4662, 0.25, 0.6177], ["O", "8d", 0.1903, 0.5597, 0.6843]], "relaxed_in": "r²SCAN", "starting_structure": "a calculated one from the Open Quantum Materials Database"}, "values": {"band_gap_eV": 3.93, "gap_type": "indirect", "valence_top_at": "near k = (0.13, 0.33, 0.22)", "conduction_bottom_at": "Γ", "least_direct_gap_eV": 3.98, "least_direct_gap_at": "Γ", "band_gap_with_spin_orbit_eV": 3.91}, "measured": ["Measured on LiNbO3 (R3c): band gap 3.76 eV (powder, diffuse reflectance).", "Measured on LiNbO3 (R3c): band gap 4.0 eV (approximate).", "Measured on LiNbO3 (R3c): optical gap 3.8 eV (single crystal, onset of fundamental absorption, approximate).", "Measured on LiNbO3 (R3c): smallest direct gap 4.3 eV (single crystal, 298 K, direct transition).", "Measured on LiNbO3 (R3c): smallest direct gap 3.9 eV (single crystal, 298 K, direct transition).", "Measured on LiNbO3 (R3c): smallest direct gap 4.0 eV (single crystal, 298 K, direct transition)."], "ground_state": {"method": "r²SCAN", "program": "dft", "energy_above_hull_meV_per_atom": 38, "band_gap_eV": 2.99, "magnetic_order": "none"}, "notes_on_the_results": {"notes": ["The gap with spin–orbit coupling is HSE06's, less the 0.02 eV that the coupling takes from the gap in r²SCAN on this structure.", "The remaining notes are on the crystal's structure and ground state.", "The crystal lies 38 meV per atom above another structure of this formula, a measured one (COD 2101175) in space group R3c."]}, "run_times": {"this_property": ["HSE06 single point with band energies (20 atoms, 54 k-points, bands at 10 k-points): 22 s on 16 vCPUs (AMD EPYC).", "r²SCAN+SOC single point with band energies (20 atoms, 54 k-points, with a search for the band edges over many further k-points): 12 s on 16 vCPUs (AMD EPYC).", "Together these used 9.1 vCPU-minutes.", "Of these, the runs added for a study of the band edges with spin–orbit coupling (methods run: r²SCAN+SOC) used 3.2 vCPU-minutes.", "A calculation may also rest on runs that weren't added for it."]}}